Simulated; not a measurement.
{"formula": "BaPd5P3", "space_group": "Cmcm", "property": "optical response and colour of a metal", "method": {"name": "r²SCAN", "program": "dft", "known_error": "In our tests on 21 metals, its reflectance near 633 nm missed the measured one by 4 percentage points in the median, but by 19 to 28 in copper, TiN and AuAl₂, and in an earlier test by 38 in VN."}, "notes": ["The spectrum is that of independent particles, without local fields or spin–orbit coupling. The free electrons' damping isn't calculated, but taken as 0.1 eV. The transitions between bands are smeared by 0.1 eV, and their lifetimes, which would smooth peaks and dips, are left out.", "A reflectance is a flat surface's at normal incidence, and the colour is that of its mirror reflection in daylight. They and ε are means over polarisations. The film is free-standing and has that mean ε, and the sunlight is AM1.5G. The sphere is far smaller than the wavelength, and a value for a range is a mean over photon energy.", "The lowest plasmon is taken as the first energy at which ε₁ rises through zero with an ε₂ under 2, or under 5 if that zero is sharp. The strongest peak of energy loss can lie far higher. Over 8 eV ε₁ often grazes zero, so the plasmon can be many eV wide, and another zero could have counted. Its energy hasn't been tested against measurement."], "structure": {"cell": {"a": 3.879, "b": 12.718, "c": 12.762}, "sites": [["Ba", "4c", 0, 0.1497, 0.25], ["Pd", "4a", 0, 0, 0], ["Pd", "8f", 0, 0.209, 0.5725], ["Pd", "8f", 0, 0.437, 0.1456], ["P", "4c", 0, 0.8734, 0.25], ["P", "8f", 0, 0.3863, 0.5365]], "relaxed_in": "r²SCAN", "starting_structure": "a calculated one from the Alexandria database"}, "values": {"unscreened_plasma_energy_of_free_electrons_eV": 2.59, "least_unscreened_plasma_energy_over_polarisations_eV": 1.79, "polarisation_of_plasmon_and_onset": "along a", "lowest_plasmon_eV": 16.46, "interband_onset_eV": null, "reflectance_percent": {"450 nm": 45, "550 nm": 54, "633 nm": 52, "650 nm": 52}, "permittivity_at_633_nm": {"ε1": -0.04, "ε2": 17}, "interband_ε2": {"0.5 eV": 53, "0.75 eV": 33, "1 eV": 33, "1.25 eV": 29, "1.5 eV": 21, "2 eV": 17, "3 eV": 8.7, "5 eV": 5.7}, "plasmonic_quality_−ε1/ε2_at_633_nm": 0.0, "colour_CIELAB": {"L*": 77, "a*": -1, "b*": 8, "C*": 8}, "sunlight_absorbed_by_an_opaque_piece_percent": 46, "daylight_through_a_10_nm_film_percent": 30, "width_of_hyperbolic_range_eV": 0.0, "absorption_of_a_small_sphere_in_water_um2_per_um3": {"400 to 700 nm": 22, "700 to 1350 nm": 6.2}, "mean_interband_ε2_from_800_to_2500_nm": 32}, "ground_state": {"method": "r²SCAN", "program": "dft", "energy_above_hull_meV_per_atom": 3, "magnetic_order": "none"}, "notes_on_the_results": {"notes": ["The free electrons' plasma energy is 2.59 eV (3.3 along a, 1.8 along b and 2.5 along c). The plasmon is given for light polarised along a, where the crystal conducts best. That polarisation's ε₁ first rises through zero at 1.76 eV, but with an ε₂ of 16 that is too damped to count as a plasmon. The lowest zero that is sharp, or has little loss, is the plasmon at 16.46 eV.", "For light polarised along a, the ε₂ of the transitions between bands is already over 1 at 0.3 eV, the lowest energy that is looked at, so no onset is given. A clear window, in which it stays under 1 just above the plasmon, is looked for only where the plasmon lies under 5 eV.", "At 633 nm, by axis, ε is −0.71 + 17i along a, −4.1 + 18i along b and 4.7 + 17i along c. Depending on the polarisation, it reflects 52% along a, 57% along b and 47% along c, a contrast of 10 points.", "The absorption of a small sphere of it in water has no strong, clear peak between 0.5 and 5 eV, but rises to 50 μm² per μm³ by 5 eV. The sphere's plasmon needs ε₁ near −3.5 and a small ε₂.", "From 0.3 eV, the lowest energy that is looked at, to 2.30 eV, ε₁ is negative for one polarisation and positive for another, and that is the widest of several such stretches. But to count as hyperbolic it has to be larger in size than ε₂ in both, and no such range is 0.05 eV wide. Within that stretch it comes nearest at 0.75 eV, where ε is −10 + 36i along a, 14 + 40i along b and −10 + 29i along c."]}, "run_times": {"this_property": ["r²SCAN single point with independent-particle optics (18 atoms, 192 k-points, 270 bands, k·p interpolation between the k-points): 1.7 min on 16 vCPUs (AMD EPYC)."]}}